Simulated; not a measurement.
{"formula": "YAuS2", "space_group": "C2/c", "property": "Bader charges", "method": {"name": "r²SCAN+rVV10, with Bader's analysis of the density", "program": "our DFT code", "known_error": "In our tests on over 100 crystals, our DFT code's and VASP's mean charges of an element differed by 0.01 e in the median, and by about 0.3 e at most, in perchlorates, where our DFT code's match a calculation with all the electrons."}, "notes": ["A Bader charge is not an oxidation state: in a salt it's usually smaller, and in an alloy it also counts how the atoms share the space.", "Our own script averages the atoms' charges, and gives any maximum of the density on a bond between two like atoms of a non-metal or metalloid to those atoms.", "The values leave out spin–orbit coupling.", "The remaining notes are on the crystal's structure and ground state.", "The gap in r²SCAN+rVV10 is typically 20 to 30% too narrow, by our tests.", "With spin–orbit coupling a gap in r²SCAN+rVV10 is usually too narrow, so it needn't be nearer the real one than the gap without."], "caution": "The crystal's structure or ground state is in some doubt; see the notes after the results.", "structure": {"cell": {"a": 13.744, "b": 4.064, "c": 7.145, "beta": 101.89}, "sites": [["Y", "4c", 0.25, 0.25, 0], ["Au", "4a", 0, 0, 0], ["S", "8f", 0.1473, 0.2532, 0.6308]], "relaxed_in": "r²SCAN+rVV10", "starting_structure": "a calculated one from the Alexandria database"}, "values": {"mean_charges_e": {"Y": 2.04, "Au": 0.14, "S": -1.09}, "mean_basin_volumes_Å3": {"Y": 14.3, "Au": 28.3, "S": 27.5}}, "ground_state": {"method": "r²SCAN+rVV10", "program": "our DFT code", "energy_above_hull_meV_per_atom": 65, "magnetic_order": "none"}, "notes_on_the_results": {"notes": ["The remaining notes are on the crystal's structure and ground state.", "Another structure of this formula, one built by analogy with a form of YCuS₂, in space group Pnma, lies 24 meV per atom below the crystal."]}, "run_times": {"this_property": ["Our DFT code, r²SCAN+rVV10 single point with Bader charges (8 atoms, 225 k-points): 15 s on 4 vCPUs (AMD EPYC)."]}}